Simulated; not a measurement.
{"formula": "Mn2AuGa", "space_group": "P4/mmm", "property": "altermagnetism and spin splitting", "method": {"name": "r²SCAN", "program": "dft", "known_error": "Its classing of a given order agreed with a second analysis for all 137 antiferromagnets in our tests, so it is as sure as the calculated order and structure."}, "notes": ["The values leave out spin–orbit coupling.", "The remaining notes are on the crystal's structure and ground state.", "r²SCAN can give a metal moments that are too large, or that the real one lacks, and can choose the wrong order.", "r²SCAN's large moments on Mn made several metals' volumes over 5% too large in our tests."], "structure": {"cell": {"a": 4.081, "c": 3.719}, "sites": [["Mn", "2e", 0, 0.5, 0.5], ["Au", "1a", 0, 0, 0], ["Ga", "1c", 0.5, 0.5, 0]], "relaxed_in": "r²SCAN", "starting_structure": "a calculated one from the Alexandria database"}, "values": {"is_altermagnet": false, "largest_spin_moment_within_a_sphere_μB": 3.94, "best_other_order_less_best_altermagnet_meV_per_magnetic_atom": -187}, "ground_state": {"method": "r²SCAN", "program": "dft", "energy_above_hull_meV_per_atom": 25, "magnetic_order": "antiferromagnetic"}, "notes_on_the_results": {"notes": ["In the calculated order, spins are opposed in half of the Mn–Mn pairs at 2.89 Å and in none at 3.72 Å. The real crystal's pattern can be another.", "It isn't an altermagnet, since a translation takes one spin's atoms to the other's, which makes the two spins' bands the same at every k-point. Of the orders that were searched, the best altermagnet lies 187 meV per Mn higher. That compares the best order of each sort on the structure and k-points of the search's rougher runs, and so leaves out what each gains by relaxing."]}}